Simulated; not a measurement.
{"formula": "CeRu4P12", "space_group": "Im-3", "property": "magnetic ground state among collinear orders", "method": {"name": "r²SCAN", "program": "dft", "known_error": "On compounds of Ce, Yb and the actinides in our tests, it told rightly whether a magnet has a net moment or is an antiferromagnet in 29 of 41, and gave moments to 30 of 43 that have no magnetic order."}, "notes": ["The moments are spins alone, and a site's is that within a sphere whose radius is about 0.4 of its atom's shortest bond.", "r²SCAN leaves the 4f electron of trivalent Ce at the Fermi level, which can make an insulator a metal. A partly filled 4f shell has several states in r²SCAN, and a calculation can end in one that is up to 0.1 eV per atom above the lowest.", "In our tests on intermetallic compounds and pnictides of trivalent Ce, HSE06 narrowed the gap in over a third, and widened it in most others. So the gap in r²SCAN can be too wide as well as too narrow.", "The moment on Ce is the spin alone, without the orbital moment, which opposes the spin and is usually larger."], "caution": "Some of these results are doubtful; see the notes after them.", "values": {"magnetic_order": "antiferromagnetic", "kind_of_order_is_decided_in_this_method": false, "net_moment_μB_per_formula_unit": 0.0, "site_moments_μB": {"Ce": [0.69, -0.69]}, "list_of_orders": [{"order": "the ground state's order (spins opposed in all of the Ce–Ce pairs at 6.98 Å)", "energy_meV_per_magnetic_atom": -32}, {"order": "spins opposed in half of the Ce–Ce pairs at 6.98 Å", "energy_meV_per_magnetic_atom": -12.4}, {"order": "parallel spins", "energy_meV_per_magnetic_atom": 0}, {"order": "no moments", "energy_meV_per_magnetic_atom": 26}]}, "structure": {"cell": {"a": 8.065}, "sites": [["Ce", "2a", 0, 0, 0], ["Ru", "8c", 0.25, 0.25, 0.25], ["P", "24g", 0, 0.1436, 0.3567]], "relaxed_in": "r²SCAN", "starting_structure": "a calculated one from the Materials Project"}, "ground_state": {"method": "r²SCAN", "program": "dft", "energy_above_hull_meV_per_atom": 0}, "notes_on_the_results": {"notes": ["By their coarse meshes of k-points, the list's energies can be several meV off.", "The magnetic order is undecided, since the states that were compared may fill their orbitals differently. The values are for the one that ends lowest. Spins are opposed in all of the Ce–Ce pairs at 6.98 Å and in none at 8.06 Å. The spins form alternating (100) layers, 4.0 Å apart. With its spins parallel, the net moment is 0.23 μB per formula unit, which counts the spin outside the spheres too.", "This is the lowest state found from four collinear starts. The list's distances and energies, per Ce, are from rougher runs with fewer k-points, on the structure relaxed from parallel spins. With the full k-points, and relaxed only where that promised a gain, this state lies 35 meV per Ce below parallel spins. Relaxing this order promised next to no gain, so its structure is the one to which the parallel start relaxed. In the list, the state at 0 is a metal.", "In our runs on such 4f spins, the parallel order and the best opposed one mostly lie within a few meV, so a difference this large probably comes from another filling of the 4f orbitals. So the order is in doubt."]}}